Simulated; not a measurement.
{"formula": "CsLi2As", "space_group": "Pmmn", "property": "electric field gradients and quadrupole couplings", "method": {"name": "r²SCAN+rVV10", "program": "dft", "known_error": "In our tests on 74 crystals, 83 quadrupole couplings of various elements lay typically 10% from the measured ones, and within 25% four times in five, though small ones can be far off."}, "notes": ["The gradients are for atoms at rest. Vzz is the tensor's principal value of largest size. A coupling is the size of eQVzz/h, for the isotope's tabulated quadrupole moment Q (Stone, IAEA, INDC(NDS)-0833, 2021).", "The remaining notes are on the crystal's structure and ground state.", "The gap in r²SCAN+rVV10 is typically 20 to 30% too narrow, by our tests."], "structure": {"origin_choice": 2, "cell": {"a": 4.468, "b": 7.011, "c": 6.735}, "sites": [["Cs", "2a", 0.25, 0.25, 0.0927], ["Li", "4e", 0.25, 0.0643, 0.5773], ["As", "2b", 0.25, 0.75, 0.3725]], "relaxed_in": "r²SCAN+rVV10", "starting_structure": "a calculated one, made by putting other elements into a structure from the Materials Project or the Crystallography Open Database and relaxing it with the learned potential PET-OMat"}, "values": {"sites": {"Cs": {"Vzz_1e21_V_per_m2": -9.5, "asymmetry": 0.2, "isotope": "133Cs", "quadrupole_coupling_size_MHz": 0.788, "highest_NQR_line_MHz": 0.168}, "Li": {"Vzz_1e21_V_per_m2": 0.31, "asymmetry": 0.01, "isotope": "7Li", "quadrupole_coupling_size_MHz": 0.299, "highest_NQR_line_MHz": 0.15}, "As": {"Vzz_1e21_V_per_m2": 5.46, "asymmetry": 0.47, "Vzz_axis": "along c", "isotope": "75As", "quadrupole_coupling_size_MHz": 41.1, "highest_NQR_line_MHz": 21.3}}}, "ground_state": {"method": "r²SCAN+rVV10", "program": "dft", "energy_above_hull_meV_per_atom": 0, "magnetic_order": "none"}, "notes_on_the_results": {"notes": ["By Löwdin's projections, As's p orbital along the axis of Vzz holds 1.48 electrons, and the two across it 1.57 each on average. These counts move charge from anions to cations, so they compare only between sites with like neighbours, and to about 0.03 electron. In our tests an imbalance of under 0.2 electron followed the gradient poorly."]}, "run_times": {"this_property": ["r²SCAN+rVV10 single point with electric field gradients (8 atoms, 180 k-points): 21 s on 4 vCPUs (Intel Xeon).", "r²SCAN+rVV10 single point (8 atoms, 180 k-points): 24 s on 4 vCPUs (Intel Xeon).", "Together these used 3.0 vCPU-minutes."]}}